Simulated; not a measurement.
{"formula": "CaGaGe", "space_group": "Pnma", "property": "Bader charges", "method": {"name": "r²SCAN, with Bader's analysis of the density", "program": "our DFT code", "known_error": "In our tests on over 100 crystals, our DFT code's and VASP's mean charges of an element differed by 0.01 e in the median, and by about 0.3 e at most, in perchlorates, where our DFT code's match a calculation with all the electrons."}, "notes": ["A Bader charge is not an oxidation state: in a salt it's usually smaller, and in an alloy it also counts how the atoms share the space.", "Our own script averages the atoms' charges, and gives any maximum of the density on a bond between two like atoms of a non-metal or metalloid to those atoms.", "Electrons between the atoms, as in an electride, count as an atom's unless the density has a maximum there."], "structure": {"cell": {"a": 7.079, "b": 4.15, "c": 8.838}, "sites": [["Ca", "4c", 0.0154, 0.25, 0.1873], ["Ga", "4c", 0.1536, 0.25, 0.5763], ["Ge", "4c", 0.2778, 0.25, 0.9093]], "relaxed_in": "r²SCAN", "starting_structure": "a calculated one from the Open Quantum Materials Database"}, "values": {"mean_charges_e": {"Ca": 1.35, "Ga": -0.2, "Ge": -1.15}, "mean_basin_volumes_Å3": {"Ca": 14.5, "Ga": 21.9, "Ge": 28.5}}, "ground_state": {"method": "r²SCAN", "program": "our DFT code", "energy_above_hull_meV_per_atom": 81, "magnetic_order": "none"}, "notes_on_the_results": {"notes": ["The remaining notes are on the crystal's structure and ground state.", "The crystal lies 81 meV per atom above another structure of this formula, a measured one (COD 1539877) in space group P6_3/mmc."]}, "run_times": {"this_property": ["Our DFT code, r²SCAN single point with Bader charges (12 atoms, 320 k-points): 63 s on 4 vCPUs (Intel Xeon)."]}}